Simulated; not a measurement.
{"material": "amorphous Zr₄₁Ti₂₅La₂₃Sr₁₁ oxide", "nominal_atomic_percent": {"La": 8.29, "O": 63.96, "Sr": 3.96, "Ti": 9.01, "Zr": 14.77}, "how_its_cells_were_made": "The learned potential PET-MAD-S 1.6 cooled 6 melts of about 99 atoms (starting temperature 3800 to 4400 K) at 84 to 98 K/ps, with its pressure corrected to DFT's, to 45% of their starting temperature, and then to 300 K in a few ps. VASP, in r²SCAN+rVV10 without spin, then relaxed each glass's atoms and volume at 0 K. Springs kept the hot anions from pairing. So fast a quench leaves more disorder than a real glass has, and the composition may really crystallise or unmix.", "cell": "Number 4 of 6. One cell's values scatter about the glass's.", "atoms_in_the_cell": {"La": 8, "O": 64, "Sr": 4, "Ti": 9, "Zr": 15}, "structure": {"method": "A learned potential's quench, last relaxed in r²SCAN+rVV10 by our DFT code.", "cubic_cell_side_angstrom": 11.267, "positions_angstrom": {"La": [[5.97, 6.44, 0.11], [7.26, 2.87, 10.7], [3.64, 3.58, 9.31], [4.01, 10.57, 8.55], [5.19, 10.11, 4.31], [10.86, 0.04, 2.08], [6.16, 2.97, 2.91], [7.36, 10.57, 1.33]], "O": [[11.03, 5.18, 10.01], [10.82, 7.09, 0.79], [4.72, 4.89, 4.03], [5.12, 7.16, 2.14], [8.44, 2.29, 5.92], [8.17, 0.33, 10.64], [0.11, 9.18, 3.41], [9.44, 1.51, 3.39], [6.95, 11.2, 6.21], [1.19, 9.45, 6.21], [0.04, 2.01, 7.07], [9.91, 4.09, 7.09], [2.24, 1.66, 8.99], [11.22, 4.61, 1.48], [2.62, 6.8, 5.38], [3.34, 5.8, 10.42], [9.61, 2.96, 9.47], [7.64, 5.22, 5.94], [9.81, 10.52, 5.73], [4.85, 1.91, 10.33], [0.91, 10.55, 8.7], [8.79, 10.11, 3.29], [10.77, 4.18, 4.63], [0.91, 0.55, 4.96], [5.15, 7.51, 4.86], [5.03, 10.43, 1.52], [0.18, 1.2, 11.09], [7.53, 1.77, 8.32], [6.08, 7.39, 7.75], [5.74, 3.51, 7.33], [7.76, 8.5, 5.43], [2.74, 3.61, 7.16], [9.79, 9.69, 0.77], [3.84, 2.11, 2.26], [2.89, 7.83, 7.84], [9.35, 2.85, 0.92], [4.84, 9.33, 6.65], [0.61, 2.21, 2.6], [8.5, 5.79, 8.61], [6.75, 0.45, 3.51], [6.55, 4.48, 1.15], [4.63, 5.63, 6.89], [8.54, 9.45, 8.42], [4.37, 8.44, 10.31], [1.61, 7.79, 10.61], [8.36, 4.1, 3.62], [3.39, 0.09, 4.53], [6.03, 4.8, 9.62], [2.93, 11.06, 10.87], [10.89, 7.35, 8.21], [3.22, 8.75, 3.56], [1.86, 11.06, 2.43], [4.61, 1.1, 7.37], [1.7, 3.83, 10.97], [9.26, 7.31, 3.18], [0.78, 5.38, 7.23], [6.36, 1.5, 1.11], [10.84, 7.29, 5.43], [2.34, 3.32, 4.72], [7.77, 7.86, 0.79], [2.27, 6.39, 2.0], [5.43, 2.36, 5.13], [6.27, 10.49, 8.78], [9.73, 0.46, 8.12]], "Sr": [[3.04, 9.06, 1.14], [10.57, 8.97, 9.84], [7.07, 6.4, 3.78], [0.25, 6.33, 3.36]], "Ti": [[4.35, 7.42, 6.48], [1.46, 0.51, 9.98], [7.98, 11.22, 8.94], [9.45, 8.01, 1.45], [3.1, 7.42, 9.66], [8.9, 4.04, 5.43], [9.42, 2.28, 7.82], [6.12, 1.7, 6.8], [10.3, 5.62, 8.4]], "Zr": [[9.65, 8.74, 4.66], [10.16, 3.31, 2.74], [4.4, 0.93, 0.74], [0.9, 3.64, 6.25], [3.75, 6.65, 3.45], [0.12, 11.21, 6.8], [1.08, 7.36, 6.73], [8.36, 0.41, 4.66], [10.98, 3.23, 11.01], [6.98, 9.13, 7.2], [1.79, 9.97, 4.28], [2.3, 1.63, 3.54], [6.63, 5.4, 7.8], [4.22, 3.89, 5.78], [1.3, 5.79, 0.26]]}}, "density": {"method": "The volume that VASP's r²SCAN+rVV10 gave after the learned potential's quench.", "known_error": "It was 4% from the measured density (root mean square) in 45 oxide glasses and dense films.", "g_per_cm3": 4.97}, "thermal_conductivity": {"method": "Calculated by the harmonic theory of Allen and Feldman, in r²SCAN+rVV10 without spin, by our plane-wave PAW DFT code. That relaxed the cell's atoms again at its volume, to 0.003 eV/Å, and found its force constants by perturbation theory, at 500 eV and Γ. They were interpolated to 4×4×4 wavevectors, with the long-ranged forces of the Born charges. A mode's diffusivity sums its couplings to the others by the heat flux, and we gave that sum's delta function a Gaussian's standard deviation of 1 meV, which is four spacings of the lower half of the modes. The modes have Bose–Einstein statistics, and the structure is frozen at every temperature. Anharmonicity, the long free paths of sound waves, any electrons' heat and a film's interfaces are left out.", "known_error": "It usually reads low, and it failed its check on films. For about 55 bulk oxide glasses at room temperature, it gave a median 0.8 of the measured value, and 0.65 to 1.1 for eight in ten. About a quarter of those were measured as diffusivities, which we multiplied by our own heat capacities. For 19 oxide and nitride films the median was 0.8 too, but that range was 0.5 to 1.6, and it predicted the changes between one laboratory's films no better than assuming none. In–Zn and In–Ga–Zn oxides read 0.45 to 0.75, and no oxide of Hf or Zr could be checked. Other temperatures are nearly unchecked, and the cold values can be much lower still, as Si₃N₄'s was at 100 K.", "cautions": ["Some of these results are doubtful; see the notes after them."], "at_300_k_w_per_m_k": 0.81, "along_x_y_and_z_at_300_k_w_per_m_k": [0.859, 0.771, 0.799], "by_temperature_w_per_m_k": {"100 K": 0.411, "150 K": 0.565, "200 K": 0.676, "250 K": 0.754, "300 K": 0.81, "400 K": 0.879, "500 K": 0.918, "600 K": 0.941}, "notes_on_the_results": {"cautions": ["In this cell, some interpolated modes away from Γ are imaginary, and are left out."]}}, "dielectric_response": {"method": "Perturbation theory in r²SCAN+rVV10 by our DFT code, on a shifted 2×2×2 mesh, with the ions' part from the harmonic modes at Γ. One soft mode can dominate that part in a cell.", "known_error": "These weren't themselves checked against measurements. In 356 oxide cells both constants were a median 2% above those of a method in VASP, whose static constant erred by about 25% against measured oxides. That one was 1.6 to 1.8 times too high for five of nine films with much La or Zr, and only 0.4 to 0.6 of the four highest measured constants, those of Nb₂O₅, SrTa₂O₆, LaLuO₃ and a bismuth borate.", "electronic_dielectric_constant": 4.24, "static_dielectric_constant": 21.4, "mean_born_charges_e": {"La": 4.26, "O": -2.48, "Sr": 2.63, "Ti": 4.18, "Zr": 5.08}}, "run_times": ["r²SCAN+rVV10 relaxation, perturbation theory with a field and Allen–Feldman sums in our DFT code (100 atoms): 707 s on 16 vCPUs (AMD EPYC)."]}